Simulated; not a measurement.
{"fragment": "C2", "formula": "C2", "face": "PtSi(011)", "about": "Part of a network of reactions for the thermal atomic layer deposition of PtSi on itself. The slab was cut from the crystal at rev-vdW-DF2's lattice (a = 5.657, b = 3.626, c = 5.967 Å), and is 8.2 Å thick, with its lowest 50% of atoms held and Si outermost. In rev-vdW-DF2 it had the lowest surface energy of 37 endings of 9 low-index faces that aren't polar, each in its smallest cell, at chemical potentials midway between those of the film's equilibria with its two neighbouring solids. In rev-vdW-DF2's tests of this slab with Cl, CO and an adatom, a finer k-mesh than the energies' moved an energy of adsorption by up to 0.02 eV (1.4%), and more held layers by 0.11 eV (9.7%), where the percentages are of those energies' mean size.", "method": "Plane-wave PAW DFT. rev-vdW-DF2 made the structures and vibrations, from starts that learned potentials proposed, and r²SCAN+rVV10, optB88-vdW and RPBE are single points on those structures. optB88-vdW is close kin to rev-vdW-DF2, so their agreement shows little, and RPBE has no dispersion, so it binds large fragments too weakly. A star marks what is adsorbed. Each fragment is alone in its cell on a clean face, where a film that grows is crowded and rough. Energies are electronic, with no zero-point energy unless they say so. The slab is Pt48Si48, with its lowest 48 atoms held, in a cell of 1.58 nm² by 22.5 Å, with a dipole correction. Its k-mesh is 2×2 shifted for structures and 2×2 shifted for energies, which are extrapolated from a Gaussian smearing of 0.2 eV. Each energy had a search for lower electronic states. rev-vdW-DF2's also tested for a magnet, and the other methods have spin only where it found one. Free molecules and solids were relaxed in rev-vdW-DF2 too, in cells and meshes of their own, and each method has one cutoff for them and the slab. Atoms count as bonded within 1.22 times the sum of their covalent radii plus 0.1 Å, and hollows of different stacking aren't told apart. Wavenumbers are with the slab held still, so by the reduced mass the stretch of a bond to one of its atoms is too low, by up to about half where that atom is much the lighter.", "search": "The learned potential PET-MAD relaxed 40 starts, which were made by docking it at random sites. It then tried 16 changes to the lowest. Another learned potential relaxed 48 more starts. DFT relaxed 2 of the proposed structures.", "known_errors": ["Against 9 binding energies of H, O and small molecules on Ru, Rh and Ir, derived from measurements, the mean absolute error was 0.33 eV (29% of the mean size) in rev-vdW-DF2, 0.49 (43%) in r²SCAN+rVV10, 0.33 (29%) in optB88-vdW and 0.29 (25%) in RPBE. In rev-vdW-DF2, all of them were too strong. RPBE's error is mostly that of NH₃ and two alkanes, which it binds too weakly or not at all. In rev-vdW-DF2, 7 differences between them of over 0.2 eV (0.61 on average) were 25% off, and 100% had the right sign. So rev-vdW-DF2 missed our pass mark (0.2 eV and 25%, with differences under 50% off and 85% right in sign). Trends between faces are barely tested. No measured case had a halogen, a precursor or a large ligand, or was on Mo or a compound.", "No measured case had B, Si, P, a bare cluster or a C–C scission, and the error in an energy of formation grows with each atom.", "A random 75 early fragments were searched again, about three times as hard and from another seed. In rev-vdW-DF2 that found a state over 0.1 eV lower (3% of a mean formation energy) in 6 of them, by at most 0.8 eV. The larger ones among them had had about 50 to 65 starts on PET-MAD, where later ones have 112."], "formation_energy_eV": {"reaction": "2 CH4(g) → C2* + 4 H2(g)", "rev-vdW-DF2": 5.06, "r²SCAN+rVV10": 5.33, "optB88-vdW": 4.98, "RPBE": 5.45, "range": "0.47 eV, 9% of their mean size (0.35 eV without RPBE)", "signs": "agree"}, "formation_energy_per_atom_eV": {"rev-vdW-DF2": 2.53, "r²SCAN+rVV10": 2.67, "optB88-vdW": 2.49, "RPBE": 2.72}, "in_rev-vdW-DF2": {"bonded": "C to 1 Si (×2)", "bonds_to_the_slab_Å": {"C1–Si(s)": [1.89], "C2–Si(s)": [1.87]}, "own_bonds_Å": {"C1–C2": 1.26}, "bader_charge_e": -1.4, "bader_charges_e": {"C1": -0.69, "C2": -0.71}, "work_function_eV": {"clean": 5.07, "with_it": 5.14}, "largest_move_of_a_slab_atom_Å": 0.15, "poses_and_their_eV_above_it_on_the_structures_mesh": [["C to 1 Si (×2)", 0.0], ["C to 1 Si; C to 1 Pt", 0.2]], "structure_Å": "C1 0.00 0.00 1.44; C2 0.94 0.84 1.42; Si(s) -0.98 -0.63 -0.05; Si(s) 1.40 1.87 -0.07"}, "run_times": ["a search for a fragment's poses with the learned potential PET-MAD (98 atoms): 163 s on 16 vCPUs (Intel Xeon).", "relaxations with a learned potential, and not DFT (98 atoms): 6 s on one shared H100.", "rev-vdW-DF2 relaxation of a slab, 3 runs (96 to 98 atoms): 43 to 132 s each on 16 vCPUs (AMD EPYC, Intel Xeon).", "rev-vdW-DF2 single point on a slab, with a search for lower electronic states, 3 runs (96 to 98 atoms): 43 to 395 s each on 16 vCPUs (AMD EPYC).", "r²SCAN+rVV10 single point on a slab, with a search for lower electronic states, 2 runs (96 to 98 atoms): 154 to 204 s each on 16 vCPUs (AMD EPYC).", "optB88-vdW single point on a slab, with a search for lower electronic states, 2 runs (96 to 98 atoms): 41 to 54 s each on 16 vCPUs (AMD EPYC).", "RPBE single point on a slab, with a search for lower electronic states, 2 runs (96 to 98 atoms): 27 to 36 s each on 16 vCPUs (AMD EPYC).", "rev-vdW-DF2 force constants of an adsorbate by finite differences in the DFT code (98 atoms): 230 s on 16 vCPUs (AMD EPYC)."]}